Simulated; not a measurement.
{"formula": "BaCu3Zn", "space_group": "P2_1/m", "property": "Bader charges", "method": {"name": "r²SCAN, with Bader's analysis of the density", "program": "our DFT code", "known_error": "In our tests on over 100 crystals, our DFT code's and VASP's mean charges of an element differed by 0.01 e in the median, and by about 0.3 e at most, in perchlorates, where our DFT code's match a calculation with all the electrons."}, "notes": ["Sites are numbered by element in the order of the structure's list, and are given only where an element's atoms differ by 0.05 e or more.", "A Bader charge is not an oxidation state: in a salt it's usually smaller, and in an alloy it also counts how the atoms share the space.", "Our own script averages the atoms' charges, and gives any maximum of the density on a bond between two like atoms of a non-metal or metalloid to those atoms.", "Electrons between the atoms, as in an electride, count as an atom's unless the density has a maximum there."], "structure": {"cell": {"a": 4.848, "b": 6.403, "c": 6.926, "beta": 92.77}, "sites": [["Ba", "2e", 0.2235, 0.25, 0.1554], ["Cu", "2e", 0.0176, 0.25, 0.6866], ["Cu", "4f", 0.2533, 0.5512, 0.5546], ["Zn", "2e", 0.5148, 0.25, 0.701]], "relaxed_in": "r²SCAN", "starting_structure": "a calculated one from the Alexandria database"}, "values": {"mean_charges_e": {"Ba": 1.26, "Cu": -0.35, "Zn": -0.22}, "charges_of_unlike_sites_e": {"Cu1": -0.43, "Cu2": -0.3}, "mean_basin_volumes_Å3": {"Ba": 30.6, "Cu": 18.3, "Zn": 22.0}}, "ground_state": {"method": "r²SCAN", "program": "our DFT code", "energy_above_hull_meV_per_atom": 45, "magnetic_order": "none"}, "run_times": {"this_property": ["Our DFT code, r²SCAN single point with Bader charges (10 atoms, 400 k-points): 23 s on 16 vCPUs (Intel Xeon)."]}}